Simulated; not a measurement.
{"formula": "Y2MnS4", "space_group": "Cmc2_1", "property": "relaxed structure and formation energy", "method": {"name": "r²SCAN", "program": "dft", "known_error": "On compounds other than oxides and halides in our tests, it missed measured formation enthalpies by 0.06 eV per atom and volumes by 1.6% on average. Its competing phases and elements may have used any of our builds. Put on one zero, their energies agreed within 0.13 meV per atom in nine of ten, but about one magnetic run in fifty ended in another state."}, "notes": ["A learned potential took the relaxation's first steps, and DFT finished it. No distortion of lower symmetry was looked for, except any that an order of spins or orbitals brings, so the crystal may be unstable against one.", "The hull is built from a list of measured and predicted phases of these elements, in the same method. Most of those were relaxed by a learned potential and then loosely by DFT, which in a few left the potential's cell as it was.", "In our tests the cohesive energies of 22 transition metals missed by 0.4 eV per atom on average, and a compound carries its elements' errors in proportion.", "A label such as Y1 counts that element's sites, in the structure's order.", "The relaxed crystal is itself among the listed phases, one from the Materials Project.", "Its gap is called direct or indirect in the zone of the magnetic cell, which is twice as large as the crystal's primitive cell and folds its bands.", "r²SCAN can choose the wrong magnetic order, or give one to a crystal that really has none."], "caution": "Some of these results are doubtful; see the notes after them.", "values": {"formation_energy_eV_per_atom": -2.003, "energy_above_hull_meV_per_atom": 37, "cohesive_energy_eV_per_atom": 5.33, "band_gap_eV": 1.26, "gap_is_direct": false, "least_direct_gap_eV": 1.4, "density_g_per_cm3": 3.97, "volume_Å3_per_atom": 21.57, "magnetic_order": "antiferromagnetic", "kind_of_order_is_decided_in_this_method": true, "net_moment_μB_per_formula_unit": 0.0, "dimensions_of_bonding": 3, "is_polar": true, "nearest_neighbours_Å": {"Mn–S": 2.53, "Y–S": 2.7}, "neighbours": {"Y1": "7 S at 2.72 to 2.99 Å", "Y2": "6 S (3 at 2.70, 1 at 2.71 and 2 at 2.76 Å) [YS₆ octahedron, angles 84 to 96°]", "Mn": "6 S at 2.53 to 2.64 Å [MnS₆ octahedron, angles 86 to 93°]", "S1 and S2": "2 Mn at 2.61 to 2.63 Å and 3 Y at 2.70 to 2.99 Å", "S3": "1 Mn at 2.64 Å and 4 Y (2 at 2.76 and 2 at 2.93 Å)", "S4": "1 Mn at 2.53 Å and 3 Y (1 at 2.70 and 2 at 2.72 Å)"}, "shortest_distances_of_other_pairs_Å": {"Y–Mn": 3.72, "Y–Y": 3.79, "Mn–Mn": 3.79}, "lowest_mixture_of_other_formulas": [{"formula": "Y2S3", "space_group": "Ia-3", "share_of_atoms": 0.714, "formation_energy_eV_per_atom": -2.408, "structure_is_by_analogy": true}, {"formula": "MnS", "space_group": "F-43m", "share_of_atoms": 0.286, "formation_energy_eV_per_atom": -1.12, "structure_is_from": "the Materials Project"}], "energy_above_that_mixture_meV_per_atom": 37}, "measured": ["Measured: density 3.94 g/cm³ (MnY2S4 type)."], "structure": {"cell": {"a": 3.788, "b": 12.413, "c": 12.843}, "sites": [["Y", "4a", 0, 0.1182, 0], ["Y", "4a", 0, 0.3612, 0.2033], ["Mn", "4a", 0, 0.3745, 0.8393], ["S", "4a", 0, 0.0125, 0.7906], ["S", "4a", 0, 0.2599, 0.3901], ["S", "4a", 0, 0.2909, 0.6505], ["S", "4a", 0, 0.462, 0.0171]], "relaxed_in": "r²SCAN", "before_relaxation": {"source": "a calculated one from the Materials Project", "space_group": "Cmc2_1", "cell": {"a": 3.786, "b": 12.412, "c": 12.835}, "sites": [["Y", "4a", 0, 0.1179, 0], ["Y", "4a", 0, 0.3619, 0.2028], ["Mn", "4a", 0, 0.3736, 0.8388], ["S", "4a", 0, 0.0115, 0.7895], ["S", "4a", 0, 0.2608, 0.3898], ["S", "4a", 0, 0.2903, 0.65], ["S", "4a", 0, 0.4618, 0.0163]]}}, "notes_on_the_results": {"notes": ["Through its 7 S, Y1 shares faces with 2 Y, edges with 3 Y and 3 Mn, and corners with 4 Y and 4 Mn. Through its 6 S, Y2 shares edges with 5 Y and 3 Mn, and corners with 4 Y (Y–S–Y 114 to 150°) and 3 Mn. Through its 6 S, Mn shares edges with 6 Y and 2 Mn, and corners with 7 Y.", "The formation energy is relative to hcp Y (ferromagnetic in r²SCAN, unlike the real metal; the moments lower that metal by about 40 meV per Y atom), antiferromagnetic δ-Mn (lower in r²SCAN than its usual form) and orthorhombic S₈.", "Another structure of this formula, one built by analogy with a form of Lu₂MnS₄, in space group Fd-3m, lies 16 meV per atom below the crystal. That structure has a formation energy of −2.019 eV per atom and 24.3 Å³ per atom, and is listed with 14 atoms in its primitive cell. On its own mesh of k-points, that structure's gap is 1.9 eV in r²SCAN (a full calculation may find another magnetic order, and a gap that differs by about 1 eV).", "The Y₂S₃ in the mixture lies 9 meV per atom below a measured form, which is in space group P2_1/m (COD 4030479).", "The MnS in the mixture lies 45 meV per atom below its usual form, which is in space group Fm-3m (COD 9008675).", "Without a U, the gap in r²SCAN of a compound with moments on an open d shell can be several times too narrow."]}, "run_times": {"relaxation_and_ground_state": ["The learned potential PET-OMat, first guess at the structure, which DFT may not use (14 atoms): 13 s on 4 vCPUs (Intel Xeon).", "r²SCAN single point, 17 runs (spin-polarised): from 12 s (14 atoms, 48 k-points, light settings) to 5.4 min (28 atoms, 90 k-points) on 4 vCPUs, summing to 17 min.", "r²SCAN relaxation (14 atoms, 80 k-points, spin-polarised, 5 steps): 27 s on 16 vCPUs (AMD EPYC).", "r²SCAN single point with band energies, 3 runs (28 atoms, 90 k-points, spin-polarised): from 56 s (bands at 15 k-points) to 1.7 min (bands at 71 k-points) on 16 vCPUs (AMD EPYC), summing to 3.8 min.", "Together these used 2.3 vCPU-hours."]}}